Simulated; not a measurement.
{"formula": "TlPa(BO3)2", "space_group": "C2/c", "property": "orbital make-up of the electronic states", "method": {"name": "r²SCAN, with Löwdin's projections of the states", "program": "our DFT code", "known_error": "In our tests on 61 crystals, our DFT code and VASP agreed within 0.05 eV on a centre and 1 point on a share nine times in ten, but another choice of orbitals often changes a share by 10 to 60% of itself, and typically moves a centre by 0.1 eV, or by 0.3 for an early metal's d and 0.7 for a metal's p."}, "notes": ["Our DFT code projects the states on free atoms' orbitals, made orthogonal by Löwdin's method, and our own script averages over energy, so counts and shares are approximate.", "A shell's centre is the mean energy of the middle 80% of its filled states, over all its element's atoms, and its marks are the means around their 10% and 90% points. Its count includes its share of the bonds, so a formally empty shell has one too.", "What a shell has below the lowest energy that is counted, as in the 2s bands of N, O and F, is left out, so its count can be short.", "Energies are from the valence-band top, and states are counted down to −12 eV, or −17 for Tl 6s. A shell may have gaps between its marks, so its centre is a mean and needn't be a level. Weight in a distant band can pull a mark far out, and the centre too.", "In reality the 5f states of Pa are much changed by spin–orbit coupling and by correlation, which are left out, so their figures are only a rough guide.", "The shares of the highest filled and the lowest empty state are means over any states that are degenerate with them. Those within 0.3 eV can differ, since a flatter band nearby can outweigh that state.", "The rest of the states lies in shells that aren't named, such as most elements' outer s, or in no orbital, as between the atoms. Most metals' empty p shells aren't projected on, so their neighbours' counts and shares take in part of that weight.", "The d shell of Pa is wide enough to take in part of the neighbours' states, so its weight in the filled states can be too high.", "These states are calculated without spin–orbit coupling, which would split Tl 6p.", "The remaining notes are on the crystal's structure and ground state.", "Few compounds of Pa have been made, so a missing competing phase is likelier than usual.", "Where empty 5f levels set the gap, that in r²SCAN can be far narrower than a hybrid functional's, and we haven't tested it against measurement.", "With spin–orbit coupling a gap in r²SCAN is usually too narrow, so it needn't be nearer the real one than the gap without."], "structure": {"cell": {"a": 8.77, "b": 10.065, "c": 6.974, "beta": 104.6}, "sites": [["Tl", "4e", 0, 0.1041, 0.25], ["Pa", "4e", 0, 0.6747, 0.25], ["B", "8f", 0.2018, 0.3929, 0.2073], ["O", "8f", 0.0902, 0.3227, 0.0695], ["O", "8f", 0.1591, 0.1674, 0.7], ["O", "8f", 0.1744, 0.4772, 0.7479]], "relaxed_in": "r²SCAN", "starting_structure": "a calculated one from the Alexandria database"}, "values": {"filled_shells": {"Tl 6s": {"electrons_per_atom": 1.9, "centre_eV": -2.08, "lower_mark_eV": -4.7, "upper_mark_eV": -0.2}, "Tl 6p": {"electrons_per_atom": 0.4, "centre_eV": -2.43, "lower_mark_eV": -4.6, "upper_mark_eV": -0.8}, "Pa 6d": {"electrons_per_atom": 1.6, "centre_eV": -3.67, "lower_mark_eV": -6.1, "upper_mark_eV": -1.2}, "Pa 5f": {"electrons_per_atom": 1.4, "centre_eV": -2.09, "lower_mark_eV": -4.6, "upper_mark_eV": -0.4}, "B 2p": {"electrons_per_atom": 1.0, "centre_eV": -4.15, "lower_mark_eV": -5.4, "upper_mark_eV": -2.7}, "O 2p": {"electrons_per_atom": 4.7, "centre_eV": -2.51, "lower_mark_eV": -5.5, "upper_mark_eV": -0.5}}, "shares_within_0.3_eV_of_the_valence_band_top_percent": {"O 2p": 73, "Tl 6s": 17, "Pa 5f": 5, "Pa 6d": 2, "Tl 6p": 1, "the rest": 3}, "shares_within_0.3_eV_of_the_conduction_band_bottom_percent": {"Pa 5f": 99}, "shares_of_the_highest_filled_state_percent": {"O 2p": 78, "Tl 6s": 12, "Pa 5f": 4, "Pa 6d": 1, "Tl 6p": 1, "the rest": 4}, "shares_of_the_lowest_empty_state_percent": {"Pa 5f": 98, "Tl 6p": 1, "the rest": 1}}, "ground_state": {"method": "r²SCAN", "program": "our DFT code", "energy_above_hull_meV_per_atom": 42, "magnetic_order": "none"}, "run_times": {"this_property": ["Our DFT code, r²SCAN single point with density of states (20 atoms, 4×4×4 k-mesh, 9×9×9 k-mesh for the density of states): 32 s on 16 vCPUs (Intel Xeon)."]}}